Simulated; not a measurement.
{"subject": "Diffusion of Cl along the Σ17 (530)[001] symmetric tilt boundary of W (bcc)", "series": ["Solutes and the host's own atoms diffusing along the Σ17 (530)[001] symmetric tilt boundary of W (bcc), in which the moving element changes", "Diffusion of Cl along grain boundaries of W (bcc), in which the boundary changes", "Diffusion of Cl along the Σ17 (530)[001] symmetric tilt boundary of metals, in which the host changes"], "method": "Plane-wave PAW r²SCAN, at a cutoff of 360 eV, with no spin–orbit coupling, zero-point energy, tunnelling or entropy. The periodic cell has 144 sites and one defect, 9.5 Å from its images. Its size is fixed, as are the atoms at its second boundary, 13.3 Å away. The perfect crystal's cell has 128 sites, and meshes that are about as dense. A learned potential proposed the defect's forms and the hops between them, some of several atoms at once, within about 4.5 Å of the boundary. An optimiser of ours then relaxed on r²SCAN's forces the forms that might be lowest, and the forms and saddles of the lowest routes, aiming at 0.03 eV/Å, on 4 k-points and with a Gaussian smearing of 0.25 eV. Those runs had no spin. It passed by those of the host's hops that the potential, corrected by the case's DFT results, put about 0.3 eV or more under their route's top. For some lesser hop it found only a path that stays under the route's top, and no saddle. Hops in which atoms pass from site to site in a ring round the cell were left out. Each relaxed hop was traced from end to end, in steps that move no atom by more than about 1 Å, so a short one may have no points but its ends and its top. No frequencies were calculated. Each energy is a single point on 25 k-points, with a search for lower electronic states, extrapolated from a smearing of 0.15 eV. There the program solves a few k-points and interpolates to the rest, and the search's trials take a coarser mesh. The other methods are such single points on r²SCAN's deciding structures, on 25 k-points, scaled to their own volume of W: PBEsol (390 eV, lengths × 0.9952) and RPBE (390 eV, lengths × 1.0091). Lengths, charges and moments are r²SCAN's. A route is a chain of hops that carries Cl on without end, at least partly along the named direction, and its migration barrier is its highest point over that defect's lowest form. A guest and its vacancy or extra atom travel together, within about half the cell's width, so routes on which they part are left out. Each activation energy counts from the lowest state in its own cell, so where the boundary binds the mover it can have a higher one than the crystal and still carry more. An activation energy adds the cost of forming that defect from the lowest state of Cl in the same cell, with the host's atoms taken from or given to the perfect crystal.", "known_errors": "In random cases without a gap, a second search, twice as hard and on another potential, changed the easiest direction's value by 0.03 eV on average (2% of the mean value), and by over 0.1 eV in 4 of 32, and the other direction's by 0.02 eV on average (1% of the mean value), and by over 0.1 eV in 3 of 32. In tests, mostly of metals' grain boundaries, a new search in a cell of about twice the area changed the easiest direction's value by 0.15 eV on average (8% of the mean value), and by over 0.1 eV in 7 of 12, and the other direction's by 0.13 eV on average (6% of the mean value), and by over 0.1 eV in 3 of 11. One ordered boundary or interface at 0 K isn't a real one, which is more disordered and has many routes.", "lab_check": "This sort missed its lab check, of activation energies in metals. Differences between guests in one metal were off by 0.41 eV, or 148% of their measured size. Differences between metals' self-diffusion were off by 0.50 eV, or 54% of their measured size. Most guests' measurements are of the triple product, which includes segregation, and were compared with the route's top over the guest in the perfect crystal. The median of three of our higher-energy boundaries stood for a polycrystal. Each was taken in its easiest direction, though a real polycrystal needs the harder ones too.", "clean_boundary": {"method": "r²SCAN", "crystal": "bcc", "sigma": 17, "disorientation_deg": 28.07, "energy_J_m2": 2.791, "excess_volume_A": 0.29, "work_of_separation_J_m2": 5.08, "roomiest_hole_radius_A": 2.07, "roomiest_hole_radius_in_the_bulk_A": 1.77, "repeat_in_coincidence_cells": 1, "found_by": "A search of 1,990 trials on interatomic potentials, ranked by the learned PET-MAD, varied the grains' slide, the boundary's number of atoms and its repeat, at the crystal's composition. r²SCAN relaxed the lowest candidates, and this is the lowest of those that ended soundly, or the simplest that ties with it. Another form lies within 3% of its energy."}, "doubts": ["Some of these results are doubtful; see the notes after them."], "in_the_perfect_crystal": [{"defect": "Cl on a site", "searched": {"PET-MAD": {"starts": 5, "forms": 1}, "r²SCAN": {"forms": 1}}, "forms": [{"form": "A", "Cl": {"neighbours_A": {"W": [2.47, 2.47, 2.47, 2.47, 2.69]}, "next_atom_beyond_those_A": 3.11, "Voronoi_volume_A3": 15.8, "from_the_nearest_W_site_A": 0.56, "Bader_charge_e": -0.8}, "over_the_lowest_form_eV": {"r²SCAN": 0.0}}], "lowest_form_over_the_lowest_state_of_Cl_here_eV": {"r²SCAN": 0.0, "PBEsol": 0.0, "RPBE": 0.0}}, {"defect": "Cl in place of W, with one W vacancy", "searched": {"PET-MAD": {"starts": 27, "forms": 11, "paths": 104}, "r²SCAN": {"forms": 2, "paths": 1}}, "forms": [{"form": "A", "Cl": {"neighbours_A": {"W": [2.64, 2.64, 2.64, 2.64, 2.64, 2.65]}, "next_atom_beyond_those_A": 3.46, "Voronoi_volume_A3": 19.5, "from_the_nearest_W_site_A": 1.37, "Bader_charge_e": -0.74}, "emptiest_W_site_before_it_was_emptied": {"neighbours_A": {"W": [2.74, 2.74, 2.74, 2.74, 2.74, 2.74, 2.74, 2.74, 3.17, 3.17, 3.17, 3.17, 3.17, 3.17]}, "next_atom_beyond_those_A": 4.48, "Voronoi_volume_A3": 15.9}, "nearest_atom_to_that_site_now_A": 1.37, "Cl_to_that_A": 1.37, "over_the_lowest_form_eV": {"r²SCAN": 0.0}}, {"form": "B", "Cl": {"neighbours_A": {"W": [2.43, 2.43, 2.48, 2.49, 2.62]}, "next_atom_beyond_those_A": 3.14, "Voronoi_volume_A3": 15.8, "from_the_nearest_W_site_A": 0.64, "Bader_charge_e": -0.81}, "emptiest_W_site_before_it_was_emptied": {"neighbours_A": {"W": [2.74, 2.74, 2.74, 2.74, 2.74, 2.74, 2.74, 2.74, 3.17, 3.17, 3.17, 3.17, 3.17, 3.17]}, "next_atom_beyond_those_A": 4.48, "Voronoi_volume_A3": 15.9}, "nearest_atom_to_that_site_now_A": 2.72, "Cl_to_that_A": 4.02, "over_the_lowest_form_eV": {"r²SCAN": 1.67}}], "lowest_form_over_the_lowest_state_of_Cl_here_eV": {"r²SCAN": 1.75, "PBEsol": 1.97, "RPBE": 1.64}, "main_hops": [{"hop": 1, "between_forms": ["A", "B"], "atoms_that_move_A": [["W", 2.74], ["Cl", 1.1]], "Cl_at_the_top": {"neighbours_A": {"W": [2.45, 2.48, 2.49, 2.52]}, "next_atom_beyond_those_A": 2.85, "Voronoi_volume_A3": 16.8, "Bader_charge_e": -0.78}, "top_over_its_two_ends_eV": {"r²SCAN": [2.94, 1.27]}, "top_over_the_lowest_form_eV": {"r²SCAN": 2.94}}], "lowest_route_in_any_direction": {"hops_in_a_repeat": 4, "repeat_A": 3.17, "highest_hop": 1, "migration_barrier_eV": {"r²SCAN": 2.94, "PBEsol": 2.6, "RPBE": 2.6}}}, {"defect": "Cl as an interstitial, or on a site beside an interstitial W atom", "searched": {"PET-MAD": {"starts": 34, "forms": 1, "paths": 37}, "r²SCAN": {"forms": 1, "paths": 1}}, "forms": [{"form": "A", "Cl": {"neighbours_A": {"W": [2.15, 2.15, 2.15, 2.16]}, "next_atom_beyond_those_A": 2.84, "Voronoi_volume_A3": 12.2, "from_the_nearest_W_site_A": 1.74, "Bader_charge_e": -1.09}, "over_the_lowest_form_eV": {"r²SCAN": 0.0}}], "lowest_form_over_the_lowest_state_of_Cl_here_eV": {"r²SCAN": 3.86, "PBEsol": 3.94, "RPBE": 3.78}, "main_hops": [{"hop": 1, "between_forms": ["A", "A"], "atoms_that_move_A": [["Cl", 1.12]], "Cl_at_the_top": {"neighbours_A": {"W": [2.13, 2.13, 2.15, 2.39, 2.41]}, "next_atom_beyond_those_A": 2.93, "Voronoi_volume_A3": 12.5, "Bader_charge_e": -1.08}, "top_over_its_two_ends_eV": {"r²SCAN": [0.11, 0.11]}, "top_over_the_lowest_form_eV": {"r²SCAN": 0.11}}], "lowest_route_in_any_direction": {"hops_in_a_repeat": 4, "repeat_A": 3.17, "highest_hop": 1, "migration_barrier_eV": {"r²SCAN": 0.11, "PBEsol": 0.08, "RPBE": 0.09}}}], "at_the_boundary": [{"defect": "Cl on a site", "searched": {"PET-MAD": {"starts": 24, "forms": 8}, "r²SCAN": {"forms": 1}}, "forms": [{"form": "A", "Cl": {"height_A": 0.57, "neighbours_A": {"W": [2.37, 2.4, 2.42, 2.44]}, "next_atom_beyond_those_A": 2.9, "Voronoi_volume_A3": 16.8, "from_the_nearest_W_site_A": 0.76, "Bader_charge_e": -0.85}, "over_the_lowest_form_eV": {"r²SCAN": 0.0}}], "lowest_form_over_the_lowest_state_of_Cl_here_eV": {"r²SCAN": 0.0, "PBEsol": 0.0, "RPBE": 0.0}}, {"defect": "Cl in place of W, with one W vacancy", "searched": {"PET-MAD": {"starts": 282, "forms": 264, "paths": 1349}, "r²SCAN": {"forms": 32, "paths": 15, "further_tops_looked_at": 34}}, "forms": [{"form": "A", "Cl": {"height_A": 0.68, "neighbours_A": {"W": [2.44, 2.45, 2.53, 2.53, 2.6]}, "next_atom_beyond_those_A": 2.99, "Voronoi_volume_A3": 17.0, "from_the_nearest_W_site_A": 1.04, "Bader_charge_e": -0.86}, "emptiest_W_site_before_it_was_emptied": {"height_A": 0.55, "neighbours_A": {"W": [2.49, 2.55, 2.72, 2.77, 2.8, 2.82, 2.91, 2.97, 3.12, 3.17, 3.17, 3.26]}, "next_atom_beyond_those_A": 3.64, "Voronoi_volume_A3": 16.5}, "nearest_atom_to_that_site_now_A": 2.04, "Cl_to_that_A": 3.44, "host_atoms_well_off_their_sites": 1, "over_the_lowest_form_eV": {"r²SCAN": 0.0}}, {"form": "B", "Cl": {"height_A": 0.45, "neighbours_A": {"W": [2.38, 2.39, 2.39, 2.4]}, "next_atom_beyond_those_A": 2.72, "Voronoi_volume_A3": 17.4, "from_the_nearest_W_site_A": 1.39, "Bader_charge_e": -0.93}, "emptiest_W_site_before_it_was_emptied": {"height_A": 1.62, "neighbours_A": {"W": [2.49, 2.6, 2.68, 2.7, 2.75, 2.75, 2.91, 3.08, 3.09, 3.12, 3.17, 3.17]}, "next_atom_beyond_those_A": 3.37, "Voronoi_volume_A3": 15.9}, "nearest_atom_to_that_site_now_A": 1.6, "Cl_to_that_A": 1.6, "over_the_lowest_form_eV": {"r²SCAN": 0.08}}, {"form": "C", "Cl": {"height_A": 0.92, "neighbours_A": {"W": [2.45, 2.45, 2.56, 2.62]}, "next_atom_beyond_those_A": 3.1, "Voronoi_volume_A3": 20.6, "from_the_nearest_W_site_A": 1.31, "Bader_charge_e": -0.73}, "emptiest_W_site_before_it_was_emptied": {"height_A": 1.62, "neighbours_A": {"W": [2.49, 2.6, 2.68, 2.7, 2.75, 2.75, 2.91, 3.08, 3.09, 3.12, 3.17, 3.17]}, "next_atom_beyond_those_A": 3.37, "Voronoi_volume_A3": 15.9}, "nearest_atom_to_that_site_now_A": 1.87, "Cl_to_that_A": 1.87, "host_atoms_well_off_their_sites": 1, "over_the_lowest_form_eV": {"r²SCAN": 0.63}}, {"form": "D", "Cl": {"height_A": 0.86, "neighbours_A": {"W": [2.37, 2.42, 2.46, 2.5]}, "next_atom_beyond_those_A": 2.9, "Voronoi_volume_A3": 17.2, "from_the_nearest_W_site_A": 1.16, "Bader_charge_e": -0.86}, "emptiest_W_site_before_it_was_emptied": {"height_A": 1.62, "neighbours_A": {"W": [2.49, 2.6, 2.68, 2.7, 2.75, 2.75, 2.91, 3.08, 3.09, 3.12, 3.17, 3.17]}, "next_atom_beyond_those_A": 3.37, "Voronoi_volume_A3": 15.9}, "nearest_atom_to_that_site_now_A": 2.11, "Cl_to_that_A": 3.55, "host_atoms_well_off_their_sites": 1, "over_the_lowest_form_eV": {"r²SCAN": 1.25}}, {"form": "E", "Cl": {"height_A": 0.87, "neighbours_A": {"W": [2.44, 2.53, 2.56, 2.58, 2.62, 2.79]}, "next_atom_beyond_those_A": 3.38, "Voronoi_volume_A3": 19.0, "from_the_nearest_W_site_A": 0.94, "Bader_charge_e": -0.81}, "emptiest_W_site_before_it_was_emptied": {"height_A": 0.75, "neighbours_A": {"W": [2.7, 2.72, 2.77, 2.77, 2.82, 2.94, 2.98, 3.12, 3.17, 3.17, 3.27, 3.37]}, "next_atom_beyond_those_A": 3.4, "Voronoi_volume_A3": 18.0}, "nearest_atom_to_that_site_now_A": 1.89, "Cl_to_that_A": 1.89, "host_atoms_well_off_their_sites": 2, "over_the_lowest_form_eV": {"r²SCAN": 1.51}}], "lowest_form_over_the_lowest_state_of_Cl_here_eV": {"r²SCAN": 0.77, "PBEsol": 0.82, "RPBE": 0.77}, "main_hops": [{"hop": 1, "between_forms": ["B", "C"], "atoms_that_move_A": [["W", 2.81], ["Cl", 2.43]], "Cl_at_the_top": {"height_A": 0.99, "neighbours_A": {"W": [2.37, 2.39, 2.48, 2.53, 2.56]}, "next_atom_beyond_those_A": 3.24, "Voronoi_volume_A3": 17.8, "Bader_charge_e": -0.84}, "top_over_its_two_ends_eV": {"r²SCAN": [2.01, 1.46]}, "top_over_the_lowest_form_eV": {"r²SCAN": 2.09}}, {"hop": 2, "between_forms": ["E", "D"], "atoms_that_move_A": [["W", 2.56], ["W", 1.03], ["W", 0.95], ["W", 0.89], ["Cl", 0.88]], "Cl_at_the_top": {"height_A": 0.57, "neighbours_A": {"W": [2.44, 2.45, 2.65, 2.68, 2.81, 3.01]}, "next_atom_beyond_those_A": 3.29, "Voronoi_volume_A3": 19.1, "Bader_charge_e": -0.77}, "top_over_its_two_ends_eV": {"r²SCAN": [0.74, 0.99]}, "top_over_the_lowest_form_eV": {"r²SCAN": 2.24}}], "lowest_route_along_[001]": {"hops_in_a_repeat": 12, "repeat_A": {"[001]": 3.17, "[3-50]": 0.0}, "highest_hop": 1, "migration_barrier_eV": {"r²SCAN": 2.09, "PBEsol": 2.02, "RPBE": 1.86}}, "lowest_route_along_[3-50]": {"hops_in_a_repeat": 18, "repeat_A": {"[001]": 1.59, "[3-50]": 9.24}, "highest_hop": 2, "migration_barrier_eV": {"r²SCAN": 2.24, "PBEsol": 2.21, "RPBE": 1.99}}}, {"defect": "Cl as an interstitial, or on a site beside an interstitial W atom", "searched": {"PET-MAD": {"starts": 205, "forms": 61, "paths": 1132}, "r²SCAN": {"forms": 11, "paths": 14, "further_tops_looked_at": 44}}, "forms": [{"form": "A", "Cl": {"height_A": 0.19, "neighbours_A": {"W": [2.3, 2.33, 2.42, 2.44, 2.46, 2.58]}, "next_atom_beyond_those_A": 3.15, "Voronoi_volume_A3": 14.7, "from_the_nearest_W_site_A": 1.61, "Bader_charge_e": -0.97}, "host_atoms_well_off_their_sites": 1, "over_the_lowest_form_eV": {"r²SCAN": 0.0}}, {"form": "B", "Cl": {"height_A": 0.9, "neighbours_A": {"W": [2.3, 2.33, 2.41, 2.42, 2.42, 2.74]}, "next_atom_beyond_those_A": 3.13, "Voronoi_volume_A3": 14.8, "from_the_nearest_W_site_A": 1.38, "Bader_charge_e": -0.96}, "host_atoms_well_off_their_sites": 1, "over_the_lowest_form_eV": {"r²SCAN": 0.04}}, {"form": "C", "Cl": {"height_A": 0.53, "neighbours_A": {"W": [2.26, 2.27, 2.36, 2.4, 2.58, 2.62, 2.63, 2.74]}, "next_atom_beyond_those_A": 3.34, "Voronoi_volume_A3": 12.7, "from_the_nearest_W_site_A": 1.82, "Bader_charge_e": -1.17}, "over_the_lowest_form_eV": {"r²SCAN": 0.49}}, {"form": "D", "Cl": {"height_A": 0.52, "neighbours_A": {"W": [2.33, 2.33, 2.34, 2.36]}, "next_atom_beyond_those_A": 2.69, "Voronoi_volume_A3": 15.0, "from_the_nearest_W_site_A": 0.93, "Bader_charge_e": -0.95}, "W_atom_farthest_off_a_site": {"height_A": 0.67, "neighbours_A": {"Cl": [2.33], "W": [2.45, 2.55, 2.75, 2.75, 2.89]}, "next_atom_beyond_those_A": 3.0, "Voronoi_volume_A3": 16.6, "from_the_nearest_W_site_A": 1.37}, "Cl_to_that_A": 2.33, "host_atoms_well_off_their_sites": 2, "over_the_lowest_form_eV": {"r²SCAN": 1.38}}, {"form": "E", "Cl": {"height_A": 0.58, "neighbours_A": {"W": [2.33, 2.35, 2.35, 2.35]}, "next_atom_beyond_those_A": 2.68, "Voronoi_volume_A3": 15.2, "from_the_nearest_W_site_A": 0.94, "Bader_charge_e": -0.94}, "W_atom_farthest_off_a_site": {"height_A": 0.41, "neighbours_A": {"Cl": [2.35], "W": [2.44, 2.52, 2.76, 2.76, 2.85]}, "next_atom_beyond_those_A": 3.13, "Voronoi_volume_A3": 16.8, "from_the_nearest_W_site_A": 1.42}, "Cl_to_that_A": 2.35, "host_atoms_well_off_their_sites": 3, "over_the_lowest_form_eV": {"r²SCAN": 1.6}}], "lowest_form_over_the_lowest_state_of_Cl_here_eV": {"r²SCAN": 0.23, "PBEsol": 0.12, "RPBE": 0.24}, "main_hops": [{"hop": 1, "between_forms": ["E", "D"], "atoms_that_move_A": [["W", 0.83]], "W_at_the_top": {"height_A": 0.41, "neighbours_A": {"Cl": [2.35], "W": [2.44, 2.52, 2.76, 2.76, 2.85]}, "next_atom_beyond_those_A": 3.13, "Voronoi_volume_A3": 16.8, "Bader_charge_e": 0.17}, "top": "Its higher end, as no barrier was found between the two.", "top_over_its_two_ends_eV": {"r²SCAN": [0.0, 0.22]}, "top_over_the_lowest_form_eV": {"r²SCAN": 1.6}}, {"hop": 2, "between_forms": ["D", "E"], "atoms_that_move_A": [["Cl", 2.65], ["W", 1.47], ["W", 1.35], ["W", 1.35], ["W", 1.33], ["W", 1.06]], "Cl_at_the_top": {"height_A": 0.46, "neighbours_A": {"W": [2.32, 2.35, 2.36, 2.48, 2.57, 2.74, 2.88, 3.0]}, "next_atom_beyond_those_A": 3.51, "Voronoi_volume_A3": 14.5, "Bader_charge_e": -0.99}, "top_over_its_two_ends_eV": {"r²SCAN": [0.28, 0.06]}, "top_over_the_lowest_form_eV": {"r²SCAN": 1.66}}, {"hop": 3, "between_forms": ["C", "A"], "atoms_that_move_A": [["Cl", 4.36]], "Cl_at_the_top": {"height_A": 0.2, "neighbours_A": {"W": [2.22, 2.23, 2.25, 2.29]}, "next_atom_beyond_those_A": 2.65, "Voronoi_volume_A3": 14.2, "Bader_charge_e": -1.03}, "top_over_its_two_ends_eV": {"r²SCAN": [2.26, 2.75]}, "top_over_the_lowest_form_eV": {"r²SCAN": 2.75}}], "lowest_route_along_[001]": {"hops_in_a_repeat": 2, "repeat_A": {"[001]": 3.17, "[3-50]": 0.0}, "highest_hop": 2, "migration_barrier_eV": {"r²SCAN": 1.66, "PBEsol": 1.66, "RPBE": 1.53}}, "lowest_route_along_[3-50]": {"hops_in_a_repeat": 6, "repeat_A": {"[001]": 1.58, "[3-50]": 9.24}, "highest_hop": 3, "migration_barrier_eV": {"r²SCAN": 2.75, "PBEsol": 2.8, "RPBE": 2.54}}}], "result": {"in the perfect crystal": {"carried_in_r²SCAN_by": "Cl as an interstitial, or on a site beside an interstitial W atom", "activation_energy_eV": {"r²SCAN": 3.98, "PBEsol": 4.02, "RPBE": 3.87}}, "along [001]": {"carried_in_r²SCAN_by": "Cl as an interstitial, or on a site beside an interstitial W atom", "activation_energy_eV": {"r²SCAN": 1.89, "PBEsol": 1.78, "RPBE": 1.78}}, "along [3-50]": {"carried_in_r²SCAN_by": "Cl as an interstitial, or on a site beside an interstitial W atom", "activation_energy_eV": {"r²SCAN": 2.98, "PBEsol": 2.93, "RPBE": 2.75}}, "segregation_energy_eV_negative_if_bound": {"r²SCAN": -2.8, "PBEsol": -2.34, "RPBE": -2.41}, "easiest_top_over_the_lowest_state_in_the_perfect_crystal_eV": {"r²SCAN": -0.91, "PBEsol": -0.56, "RPBE": -0.64}, "easiest_direction_less_the_perfect_crystal_eV": {"r²SCAN": -2.09, "PBEsol": -2.24, "RPBE": -2.1}, "agreement": "The methods agree on the sign. In r²SCAN, PBEsol and RPBE the activation energy is lower along the boundary. They span 0.15 eV, or 7% of the largest.", "with_the_segregation_energy_counted": {"about": "That difference plus the segregation energy is the change in the activation energy of the flux of Cl, while it's dilute and in equilibrium with the perfect crystal. A strongly bound one soon fills its sites, and then gains less.", "easiest_direction_less_the_perfect_crystal_eV": {"r²SCAN": -4.89, "PBEsol": -4.59, "RPBE": -4.51}, "agreement": "The methods agree on the sign. In r²SCAN, PBEsol and RPBE that flux has a lower activation energy along the boundary. They span 0.38 eV, or 8% of the largest."}, "log10_rates": {"about": "The common logarithm of (kT/h) exp(−E/kT), per second, with that activation energy as E. The prefactor is assumed, and entropies and correlation are left out, so it may be off by a few powers of ten.", "at_100_C": {"easiest direction": {"r²SCAN": -12.6, "PBEsol": -11.2, "RPBE": -11.2, "spread": 1.4}, "perfect crystal": {"r²SCAN": -40.9, "PBEsol": -41.4, "RPBE": -39.4, "spread": 2.0}}, "at_400_C": {"easiest direction": {"r²SCAN": -1.0, "PBEsol": -0.2, "RPBE": -0.2, "spread": 0.8}, "perfect crystal": {"r²SCAN": -16.7, "PBEsol": -17.0, "RPBE": -15.8, "spread": 1.2}}}}, "structures": {"of": "Cl as an interstitial, or on a site beside an interstitial W atom, at the boundary, relaxed in r²SCAN", "cell_A": [[9.507, 0.0, 0.0], [4.7535, 9.2391, 0.0], [0.0, 0.0, 26.6667]], "boundary_at_z_A": 13.33, "symbols": "W W W W W W W W W W W W W W W W W W W W W W W W W W W W W W W W W W W W W W W W W W W W W W W W W W W W W W W W W W W W W W W W W W W W W W W W W W W W W W W W W W W W W W W W W W W W W W W W W W W W W W W W W W W W W W W W W W W W W W W W W W W W W W W W W W W W W W W W W W W W W W W W Cl", "lowest_form_A": [[2.26, 0.27, 0.55], [0.64, 2.5, 0.75], [1.83, 4.76, 1.62], [0.3, 6.93, 1.96], [2.68, 2.31, 24.7], [1.04, 0.14, 25.05], [1.43, 7.12, 25.92], [-0.11, 4.89, 26.12], [5.43, 0.27, 0.55], [3.81, 2.5, 0.75], [5.0, 4.76, 1.62], [3.47, 6.93, 1.96], [5.85, 2.31, 24.7], [4.21, 0.14, 25.05], [4.6, 7.12, 25.92], [3.06, 4.89, 26.12], [8.6, 0.27, 0.55], [6.98, 2.5, 0.75], [8.17, 4.76, 1.62], [6.64, 6.93, 1.96], [9.02, 2.31, 24.7], [7.38, 0.14, 25.05], [7.77, 7.12, 25.92], [6.23, 4.89, 26.12], [-1.11, 9.08, 2.64], [2.04, 2.04, 3.09], [0.38, 4.18, 3.68], [1.97, 6.38, 4.21], [0.42, 8.54, 4.76], [0.42, 1.48, 5.28], [2.0, 3.64, 5.83], [0.41, 5.82, 6.36], [-1.16, 7.98, 6.93], [2.02, 0.92, 7.44], [0.41, 3.08, 7.98], [2.0, 5.26, 8.52], [0.46, 7.41, 9.09], [0.48, 0.37, 9.58], [2.03, 2.53, 10.13], [0.34, 4.72, 10.6], [-1.07, 6.83, 11.38], [0.58, 9.05, 11.67], [1.63, 4.44, 12.77], [-0.68, 8.92, 13.87], [0.95, 6.77, 14.15], [-0.32, 4.56, 14.97], [1.2, 2.35, 15.32], [2.66, 0.18, 15.98], [-0.49, 7.24, 16.48], [1.16, 5.09, 17.06], [-0.42, 2.88, 17.59], [1.14, 0.71, 18.14], [1.14, 7.78, 18.66], [-0.43, 5.61, 19.22], [1.16, 3.43, 19.75], [2.74, 1.25, 20.31], [-0.43, 8.31, 20.83], [1.17, 6.14, 21.39], [-0.41, 3.96, 21.91], [1.15, 1.8, 22.47], [1.15, 8.83, 22.98], [-0.35, 6.68, 23.58], [1.26, 4.48, 24.02], [2.06, 9.08, 2.64], [5.21, 2.04, 3.09], [3.54, 4.18, 3.68], [5.14, 6.38, 4.21], [3.59, 8.54, 4.76], [3.59, 1.47, 5.28], [5.16, 3.64, 5.84], [3.58, 5.82, 6.36], [2.01, 7.98, 6.93], [5.18, 0.92, 7.46], [3.6, 3.08, 7.99], [5.17, 5.27, 8.54], [3.62, 7.42, 9.09], [3.64, 0.36, 9.61], [5.15, 2.5, 10.32], [3.5, 4.72, 10.64], [2.1, 6.89, 11.34], [3.81, 9.02, 11.69], [3.12, 2.08, 12.82], [4.83, 4.46, 12.78], [2.45, 8.88, 13.9], [4.14, 6.77, 14.2], [2.84, 4.55, 14.97], [4.32, 2.37, 15.47], [5.82, 0.19, 16.01], [2.68, 7.24, 16.48], [4.32, 5.09, 17.08], [2.72, 2.88, 17.6], [4.3, 0.71, 18.15], [4.31, 7.78, 18.66], [2.74, 5.61, 19.22], [4.33, 3.43, 19.76], [5.9, 1.25, 20.31], [2.74, 8.31, 20.83], [4.34, 6.14, 21.39], [2.76, 3.96, 21.91], [4.32, 1.79, 22.46], [4.32, 8.83, 22.98], [2.82, 6.68, 23.58], [4.43, 4.48, 24.02], [5.23, 9.08, 2.64], [8.38, 2.04, 3.09], [6.71, 4.18, 3.68], [8.31, 6.38, 4.21], [6.76, 8.54, 4.76], [6.76, 1.47, 5.28], [8.33, 3.64, 5.84], [6.75, 5.82, 6.36], [5.18, 7.98, 6.92], [8.35, 0.91, 7.43], [6.74, 3.08, 7.99], [8.33, 5.27, 8.52], [6.79, 7.42, 9.08], [6.82, 0.38, 9.6], [8.32, 2.54, 10.1], [6.68, 4.71, 10.63], [5.27, 6.9, 11.36], [6.95, 9.0, 11.7], [5.66, 2.01, 13.31], [7.96, 4.26, 12.77], [5.68, 8.98, 13.9], [7.29, 6.72, 14.11], [6.0, 4.54, 15.0], [7.54, 2.36, 15.47], [9.02, 0.18, 16.02], [5.86, 7.23, 16.47], [7.5, 5.08, 17.07], [5.91, 2.89, 17.62], [7.47, 0.71, 18.14], [7.48, 7.78, 18.66], [5.91, 5.61, 19.22], [7.5, 3.43, 19.75], [9.08, 1.25, 20.31], [5.91, 8.31, 20.83], [7.51, 6.14, 21.38], [5.93, 3.96, 21.91], [7.49, 1.79, 22.46], [7.48, 8.83, 22.98], [5.98, 6.68, 23.58], [7.6, 4.48, 24.02], [0.55, 2.08, 12.2], [-1.53, 1.83, 13.14]], "top_of_the_easiest_route_A": [[2.26, 0.27, 0.55], [0.64, 2.5, 0.75], [1.83, 4.76, 1.62], [0.3, 6.93, 1.96], [2.68, 2.31, 24.7], [1.04, 0.14, 25.05], [1.43, 7.12, 25.92], [-0.11, 4.89, 26.12], [5.43, 0.27, 0.55], [3.81, 2.5, 0.75], [5.0, 4.76, 1.62], [3.47, 6.93, 1.96], [5.85, 2.31, 24.7], [4.21, 0.14, 25.05], [4.6, 7.12, 25.92], [3.06, 4.89, 26.12], [8.6, 0.27, 0.55], [6.98, 2.5, 0.75], [8.17, 4.76, 1.62], [6.64, 6.93, 1.96], [9.02, 2.31, 24.7], [7.38, 0.14, 25.05], [7.77, 7.12, 25.92], [6.23, 4.89, 26.12], [-1.12, 9.1, 2.64], [2.02, 2.07, 3.08], [0.34, 4.22, 3.68], [1.93, 6.43, 4.2], [0.38, 8.6, 4.76], [0.37, 1.54, 5.27], [1.94, 3.72, 5.82], [0.34, 5.9, 6.35], [-1.23, 8.08, 6.92], [1.93, 1.02, 7.44], [0.33, 3.2, 7.98], [1.9, 5.38, 8.51], [0.32, 7.55, 9.08], [0.35, 0.51, 9.58], [1.89, 2.68, 10.14], [0.27, 4.89, 10.65], [-1.29, 7.02, 11.47], [0.41, 9.2, 11.72], [1.74, 4.38, 12.76], [-0.89, 9.04, 13.86], [0.99, 6.66, 14.18], [-0.14, 4.31, 14.95], [1.43, 2.22, 15.32], [2.77, 0.01, 16.1], [-0.33, 7.11, 16.61], [1.28, 4.95, 17.06], [-0.32, 2.76, 17.57], [1.21, 0.61, 18.15], [1.24, 7.67, 18.69], [-0.34, 5.5, 19.25], [1.24, 3.33, 19.74], [2.8, 1.17, 20.31], [-0.36, 8.24, 20.84], [1.23, 6.07, 21.4], [-0.36, 3.9, 21.92], [1.19, 1.75, 22.46], [1.18, 8.79, 22.99], [-0.33, 6.65, 23.58], [1.27, 4.45, 24.03], [2.05, 9.1, 2.64], [5.19, 2.07, 3.08], [3.51, 4.22, 3.68], [5.1, 6.43, 4.2], [3.54, 8.6, 4.75], [3.54, 1.54, 5.27], [5.1, 3.72, 5.82], [3.51, 5.9, 6.35], [1.93, 8.08, 6.91], [5.09, 1.02, 7.43], [3.5, 3.19, 7.98], [5.08, 5.37, 8.5], [3.5, 7.54, 9.05], [3.5, 0.5, 9.63], [5.05, 2.65, 10.16], [3.46, 4.86, 10.64], [1.9, 7.02, 11.23], [3.56, 9.22, 11.63], [3.37, 2.19, 12.46], [4.91, 4.32, 12.75], [2.21, 8.91, 13.8], [3.59, 6.5, 13.31], [2.99, 4.38, 14.97], [4.53, 2.23, 15.27], [5.9, 0.06, 16.05], [2.82, 7.1, 16.41], [4.44, 4.95, 17.07], [2.84, 2.76, 17.57], [4.39, 0.62, 18.16], [4.38, 7.66, 18.68], [2.82, 5.5, 19.22], [4.41, 3.34, 19.75], [5.97, 1.18, 20.31], [2.8, 8.24, 20.83], [4.39, 6.07, 21.39], [2.8, 3.9, 21.91], [4.36, 1.75, 22.46], [4.34, 8.79, 22.99], [2.84, 6.65, 23.58], [4.44, 4.45, 24.03], [5.22, 9.1, 2.64], [8.35, 2.07, 3.08], [6.68, 4.22, 3.68], [8.27, 6.43, 4.2], [6.72, 8.6, 4.75], [6.7, 1.54, 5.27], [8.27, 3.72, 5.83], [6.68, 5.9, 6.35], [5.11, 8.08, 6.91], [8.27, 1.02, 7.43], [6.66, 3.19, 7.98], [8.24, 5.39, 8.53], [6.68, 7.56, 9.07], [6.67, 0.5, 9.59], [8.21, 2.67, 10.14], [6.61, 4.85, 10.64], [5.11, 7.02, 11.17], [6.71, 9.24, 11.74], [6.53, 2.18, 12.41], [8.02, 4.38, 12.75], [5.79, 7.8, 13.88], [7.83, 6.51, 14.46], [6.16, 4.46, 14.96], [7.6, 2.26, 15.37], [9.13, 0.0, 16.05], [5.98, 7.08, 16.57], [7.63, 4.94, 17.1], [6.02, 2.76, 17.57], [7.57, 0.61, 18.14], [7.56, 7.66, 18.72], [5.99, 5.5, 19.25], [7.58, 3.33, 19.75], [9.14, 1.17, 20.31], [5.96, 8.24, 20.84], [7.56, 6.07, 21.4], [5.97, 3.9, 21.92], [7.53, 1.74, 22.46], [7.51, 8.79, 22.99], [6.01, 6.65, 23.58], [7.61, 4.45, 24.03], [0.26, 2.29, 12.26], [-0.15, 0.6, 13.79]]}, "notes_on_the_results": {"doubts": ["For Cl as an interstitial, or on a site beside an interstitial W atom, at the boundary: its highest hop along [001] moves 6 atoms at once, by 9.2 Å in all, in a cell only 9.5 Å wide, so its barrier may depend on that width."]}, "run_times": ["search for forms and paths on the learned potential PET-MAD, 40 runs (127 to 145 atoms): 1 to 3,483 s each on 8 vCPUs (AMD EPYC, AMD EPYC 9755, Intel Xeon).", "search for forms and paths on the learned potential PET-MAD, 2 runs (143 to 145 atoms): 6,085 to 8,212 s each on 16 vCPUs (AMD EPYC).", "force constants on the learned potential PET-MAD, from which DFT's optimiser starts, 28 runs (143 to 145 atoms): 39 to 263 s each on 8 vCPUs (AMD EPYC 9755, AMD EPYC 9845).", "r²SCAN relaxations of forms, paths and saddles in the DFT code, 35 runs (143 to 145 atoms): 14 to 241 s each on one H100.", "r²SCAN single point, with a search for lower electronic states, in the DFT code, 16 runs (127 to 145 atoms): 34 to 64 s each on one H100.", "PBEsol stresses of the perfect crystal, for its lattice, in the DFT code (1 atoms): 4 s on 16 vCPUs (AMD EPYC).", "PBEsol single point, with a search for lower electronic states, in the DFT code, 11 runs (128 to 145 atoms): 17 to 32 s each on one H100.", "RPBE stresses of the perfect crystal, for its lattice, in the DFT code (1 atoms): 5 s on 16 vCPUs (AMD EPYC).", "RPBE single point, with a search for lower electronic states, in the DFT code, 10 runs (129 to 145 atoms): 19 to 28 s each on one H100.", "r²SCAN single point, with a search for lower electronic states, in the DFT code, 4 runs (127 to 144 atoms): 29 to 48 s each on one H200.", "RPBE single point, with a search for lower electronic states, in the DFT code, 5 runs (127 to 144 atoms): 17 to 29 s each on one H200.", "r²SCAN relaxations of forms, paths and saddles in the DFT code, 6 runs (127 to 129 atoms): 148 to 515 s each on 8 vCPUs (AMD EPYC).", "PBEsol single point, with a search for lower electronic states, in the DFT code, 4 runs (127 to 129 atoms): 14 to 19 s each on one H200.", "r²SCAN single point, with a search for lower electronic states, in the DFT code, 3 runs (128 to 129 atoms): 262 to 269 s each on 16 vCPUs (AMD EPYC).", "PBEsol single point, with a search for lower electronic states, in the DFT code (128 atoms): 101 s on 16 vCPUs (AMD EPYC).", "RPBE single point, with a search for lower electronic states, in the DFT code (128 atoms): 89 s on 16 vCPUs (AMD EPYC)."]}